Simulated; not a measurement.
{"reaction": "GaH3(PH3) → GaH3 + PH3", "what": "Loss of PH3 from trihydrido(phosphine)gallium as a neutral molecule, in the gas", "ligands": {"PH3": "phosphine"}, "about": "Each species is calculated as one uncharged molecule in vacuum, in its lowest form found, whatever its form in a real solid, liquid or vapour. Molecules are chosen to fill series, and some have never been made.", "series": ["Loss of PH3 from MH3(PH3) as a neutral molecule, in the gas", "Loss of L from GaH3L as a neutral molecule, in the gas", "Loss of PH3 from Ga(PH3)Z3 as a neutral molecule, in the gas"], "method": {"program": "The DFT code, in Gaussian basis sets, with all electrons and scalar relativity (X2C).", "structures": "Shapes, conformers and spins were searched with the learned potential OrbMol-v2. The lowest few of each spin were then relaxed in PBE0-D3(BJ), which also gave the harmonic vibrations. That used x2c-TZVPPall on C and H, and the energies' basis on other atoms.", "energies": "Single points on those structures, each with a search for lower electronic states, in x2c-TZVPPall (quadruple zeta from K on) with added diffuse functions, and with no counterpoise correction. Open shells are unrestricted, and so is a singlet where that lowers it. Each species has the spin that is lowest in ωB97M-V, which is the main method. ωB97M(2) is a double hybrid.", "CCSD(T)": "On restricted Hartree–Fock orbitals, in x2c-TZVPPall, plus MP2's change on going to x2c-QZVPPall with added diffuse functions. Hf to Hg instead have cc-pwCVTZ-PP and cc-pwCVQZ-PP, with core potentials. The valence is correlated, with any shells just under it, and the rest is frozen. It isn't extrapolated to a complete basis.", "thermal_terms": "An ideal gas at 1 bar, of rigid rotors with PBE0-D3(BJ)'s unscaled harmonic vibrations. The entropy of modes under about 100 cm⁻¹ is damped by Grimme's formula. Only one conformer counts, so entropies and free energies of floppy molecules are rough. All the methods share these terms, and the spin–orbit shift.", "charges_and_bond_orders": "Intrinsic charges and spin populations come from the DFT code's own form of intrinsic atomic orbitals, and bond orders are Wiberg–Mayer indices in similar orbitals.", "spin_orbit_coupling": "Only degenerate radicals' first-order lowering is counted, from their PBE0 orbitals, or for a free atom from the DFT code's built-in PBE atom."}, "check_against_measurements": "On 25 measured binding enthalpies of neutral ligands (mostly CO on transition metals, and amines and ethers on group 13), ωB97M-V is off by a mean of 13 kJ/mol (12%), and misses the marks that were set beforehand. Its changes between like molecules are 52% off, and 23 of the 27 clear ones have the right sign. The other methods' mean errors are PBE0-D3(BJ) 14% (a miss), r²SCAN-D4 17% (a miss), ωB97M(2) 27% (a miss), CCSD(T) 9.9% on 18. CCSD(T)'s leaves out 2 cases with a free Cu atom or opposed spins, withheld by a rule made after this check showed that such values can be far off.", "check_of_the_search": "Of 139 random reactions that were searched again, with 2.5 times the effort and other random starts, 0 of 263 species and 2 of 32 saddles came out over 4 kJ/mol lower. The largest fall in a barrier was 41 kJ/mol (13%). The reaction enthalpies moved by a mean of 0.1 kJ/mol (0.04%). That leaves out 1 whose repeat hadn't ended.", "products_less_reactants": {"enthalpy_at_298_K_kJ_per_mol": {"ωB97M-V": 44.3, "PBE0-D3(BJ)": 55.6, "r²SCAN-D4": 57.6, "ωB97M(2)": 48.4, "CCSD(T)": 47.7}, "agreement": "The 5 values agree on its sign. They span 13 kJ/mol, or 30% of ωB97M-V's.", "its_parts_kJ_per_mol": {"ωB97M-V electronic energy": 52.0, "spin–orbit shift": 0.0, "PBE0-D3(BJ) zero-point energy": -10.3, "heating to 298 K": 2.6}, "PBE0-D3(BJ)_entropy_at_298_K_J_per_mol_K": 122, "ωB97M-V_Gibbs_energy_at_1_bar_kJ_per_mol": {"298 K": 8, "500 K": -16, "700 K": -40}, "D3(BJ)_dispersion's_part_of_PBE0's_value_kJ_per_mol": 6.2}, "the_broken_bond_in_PBE0-D3(BJ)": {"ligand": "PH3", "distances_Å": {"Ga–P": 2.522}, "bond_order": 0.59, "relaxed_force_constant_N_per_m": 51, "ligand's_intrinsic_charge_e": 0.32, "ligand's_Bader_charge_e": 0.13, "electronic_energy_to_part_the_unrelaxed_fragments_kJ_per_mol": 76, "their_relaxation_afterwards_kJ_per_mol": {"the rest": -9, "the ligand": -4}}, "ceilings_on_the_rate": {"method": "A rough ceiling, as no path was searched: the equilibrium constant, times the rate at which the two products would rejoin if every collision of hard spheres 5 Å across did so, and at most kT/h. A barrier to rejoining, a change of spin or the need to line up makes the real rate lower, perhaps by powers of ten. It's the forward rate alone, in the high-pressure limit, so a small molecule at a reactor's pressure can be far slower, and a surface far faster. The rates aren't checked against measurements, and an error of 10 kJ/mol changes one 8-fold at 300 °C. The methods share their entropies, whose error can be tenfold too, and isn't in the spread.", "200 °C": {"log10_of_the_rate_per_s": {"ωB97M-V": 11.4, "PBE0-D3(BJ)": 10.1, "r²SCAN-D4": 9.9, "ωB97M(2)": 10.9, "CCSD(T)": 11.0}, "spread_across_methods_in_powers_of_ten": 1.5, "in_ωB97M-V": {"set_by": "the products' parting", "ΔH_kJ_per_mol": 42, "log10_of_the_prefactor_of_exp(−ΔH/RT)_per_s": 16.0}}, "300 °C": {"log10_of_the_rate_per_s": {"ωB97M-V": 12.1, "PBE0-D3(BJ)": 11.1, "r²SCAN-D4": 10.9, "ωB97M(2)": 11.8, "CCSD(T)": 11.8}, "spread_across_methods_in_powers_of_ten": 1.2, "in_ωB97M-V": {"set_by": "the products' parting", "ΔH_kJ_per_mol": 41, "log10_of_the_prefactor_of_exp(−ΔH/RT)_per_s": 15.9}}, "400 °C": {"log10_of_the_rate_per_s": {"ωB97M-V": 12.7, "PBE0-D3(BJ)": 11.8, "r²SCAN-D4": 11.6, "ωB97M(2)": 12.3, "CCSD(T)": 12.4}, "spread_across_methods_in_powers_of_ten": 1.0, "in_ωB97M-V": {"set_by": "the products' parting", "ΔH_kJ_per_mol": 39, "log10_of_the_prefactor_of_exp(−ΔH/RT)_per_s": 15.7}}}, "species": [{"species": "GaH3(PH3)", "name": "trihydrido(phosphine)gallium", "formula": "H6GaP", "spin": "singlet", "starts_relaxed": {"by the learned potential": 32, "by DFT, until clearly higher": 5}, "in_PBE0-D3(BJ)": {"bonds_to_the_centre": [{"ligand": "H", "count": 3, "distances_Å": {"Ga–H": 1.561}, "bond_order": 0.94, "relaxed_force_constant_N_per_m": 214, "ligand's_intrinsic_charge_e": -0.16}, {"ligand": "PH3", "count": 1, "distances_Å": {"Ga–P": 2.522}, "bond_order": 0.59, "relaxed_force_constant_N_per_m": 51, "ligand's_intrinsic_charge_e": 0.32}], "angles_degrees": {"H–Ga–H": [119], "H–Ga–P": [97]}, "centre's_charge_e": {"intrinsic": 0.15, "Bader": 1.1}, "dipole_moment_D": 3.78, "highest_filled_level_eV": -7.89, "orbital_gap_eV": 7.23, "zero_point_energy_kJ_per_mol": 122.4, "entropy_at_298_K_J_per_mol_K": 307, "strongest_harmonic_infrared_bands_[cm⁻¹,km/mol]": [[696, 370], [751, 194], [991, 55], [1941, 503], [2478, 27]], "atoms_Å": "Ga 0.000 0.000 0.000; H 1.123 -0.988 -0.445; H -0.834 0.732 -1.098; H -0.613 -0.157 1.426; P 1.520 1.937 0.549; H 2.512 1.777 1.537; H 2.335 2.484 -0.463; H 0.960 3.141 1.024"}}, {"species": "GaH3", "name": "gallium trihydride", "formula": "H3Ga", "spin": "singlet", "starts_relaxed": {"by the learned potential": 16, "by DFT, until clearly higher": 3}, "in_PBE0-D3(BJ)": {"bonds_to_the_centre": [{"ligand": "H", "count": 3, "distances_Å": {"Ga–H": 1.554}, "bond_order": 0.95, "relaxed_force_constant_N_per_m": 228, "ligand's_intrinsic_charge_e": -0.16}], "angles_degrees": {"H–Ga–H": [120]}, "centre's_charge_e": {"intrinsic": 0.47, "Bader": 1.18}, "dipole_moment_D": 0.0, "highest_filled_level_eV": -8.59, "orbital_gap_eV": 6.77, "zero_point_energy_kJ_per_mol": 49.2, "entropy_at_298_K_J_per_mol_K": 218, "strongest_harmonic_infrared_bands_[cm⁻¹,km/mol]": [[732, 157], [766, 275], [1989, 496]], "atoms_Å": "Ga 0.000 0.000 0.000; H 0.301 0.939 -1.200; H 1.107 -0.299 1.048; H -1.408 -0.639 0.152"}}, {"species": "PH3", "name": "phosphine", "formula": "H3P", "smiles": "P", "spin": "singlet"}], "run_times": ["search over shapes, conformers and spins, with the learned potential OrbMol-v2, 3 runs (4 to 8 atoms): 8 to 27 s each on 4 vCPUs (AMD EPYC, Intel Xeon).", "PBE0-D3(BJ) relaxations and vibrations, in the DFT code, 3 runs (4 to 8 atoms): 8 to 152 s each on 4 vCPUs (AMD EPYC).", "single points in four functionals, with PBE0's charges and bond orders, in the DFT code, 3 runs (4 to 8 atoms): 8 to 55 s each on 4 vCPUs (AMD EPYC).", "CCSD(T) in a triple-zeta basis, and MP2 in a quadruple-zeta one, in the DFT code (8 atoms): 12 s on 8 vCPUs (AMD EPYC).", "CCSD(T) in a triple-zeta basis, and MP2 in a quadruple-zeta one, in the DFT code, 2 runs (4 atoms): 4 to 6 s each on 4 vCPUs (AMD EPYC).", "PBE0-D3(BJ) single points of the two unrelaxed fragments, in the DFT code (4 atoms): 5 s on 4 vCPUs (AMD EPYC)."]}